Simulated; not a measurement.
{"formula": "LaNiC2", "space_group": "Amm2", "property": "the elastic constants, and the bulk, shear and Young's moduli, in a hybrid", "method": {"name": "small strains in a hybrid, starting from the crystal as relaxed in r²SCAN0", "program": "dft", "run_in": "r²SCAN0", "as_run": ["The DFT code strained the relaxed crystal in r²SCAN0. Its stresses are corrected for a coarse k-mesh by runs of r²SCAN. r²SCAN has next to no gap there, so a second coarse mesh checks that correction. With unscreened exchange a metal's shear constants may be further off."], "in_general": "The crystal is strained slightly along each independent direction, in the hybrid that relaxed it and its own magnetic order. Each cell's atoms are relaxed on a coarse k-mesh, and r²SCAN's change of stress on a fine one corrects for that, except in a magnetic or correlated insulator, or where a strain nearly closes r²SCAN's gap. The moduli are Hill's means at 0 K. The DFT code relaxes the crystal and each strained cell's atoms, and gives the stresses. Our own scripts combine them and fit the constants.", "caveats": ["Those differ slightly, which adds to the error of any difference between the runs, and can by itself fail a check."]}, "notes": ["The DFT code strained the relaxed crystal in r²SCAN0. Its stresses are corrected for a coarse k-mesh by runs of r²SCAN. r²SCAN has next to no gap there, so a second coarse mesh checks that correction. With unscreened exchange a metal's shear constants may be further off."], "structure": {"cell": {"a": 3.973, "b": 4.512, "c": 6.156}, "sites": [["La", "2a", 0, 0, 0], ["Ni", "2b", 0.5, 0, 0.3921], ["C", "4e", 0.5, 0.1486, 0.6964]], "relaxed_in": "r²SCAN0", "starting_structure": "a calculated one from the Materials Project"}, "values": {"bulk_modulus_in_GPa": 145, "shear_modulus_in_GPa": 90, "Young's_modulus_in_GPa": 224}, "notes_on_the_results": {"notes": ["Elastic constants in GPa (atoms relaxed under strains of about 2%, x along a and y in the plane of a and b): C₁₁ = 212, C₁₂ = 86.1, C₁₃ = 72.2, C₂₂ = 306, C₂₃ = 112, C₃₃ = 277, C₄₄ = 127, C₅₅ = 88.1, C₆₆ = 71.5.", "A polycrystal, by Hill's mean: bulk modulus 145 GPa, shear modulus 90.2 GPa, Young's modulus 224 GPa, Poisson's ratio 0.24.", "With 729 k-points on the coarse mesh in place of 500, the bulk and shear moduli are 145 and 91.5 GPa, and single strains' stiffnesses move by up to 7%.", "Held at r²SCAN0's lattice and not its own, and with its atoms relaxed, r²SCAN gives a bulk modulus of 145 GPa and a shear modulus of 83.6 GPa."], "on_the_method": {"caveats": ["With 729 k-points on the coarse mesh in place of 500, the bulk and shear moduli are 145 and 91.5 GPa, and single strains' stiffnesses move by up to 7%."]}}, "run_times": {"this_calculation": ["r²SCAN relaxation in a fixed cell for the elastic constants, 7 runs (4 atoms, 19×19×19 k-mesh): from 54 s to 5.0 min (both of those: 5 steps) on 16 vCPUs, summing to 15 min.", "r²SCAN0 relaxation in a fixed cell for the elastic constants, 6 runs (4 atoms, 500 k-points): from 4.9 min to 9.3 min (both of those: 5 steps) on 16 vCPUs (AMD EPYC), summing to 47 min.", "r²SCAN single point for the elastic constants, 12 runs (4 atoms): from 7 s (500 k-points) to 11 s (9×9×9 k-mesh) on 4 vCPUs (AMD EPYC), summing to 1.7 min.", "r²SCAN single point for the elastic constants, 6 runs (4 atoms, 19×19×19 k-mesh): 18 to 36 s each on 16 vCPUs (AMD EPYC), summing to 2.4 min.", "r²SCAN0 single point for the elastic constants, 6 runs (4 atoms, 9×9×9 k-mesh): 91 s to 3.5 min each on 16 vCPUs (AMD EPYC), summing to 14 min.", "Together these used 21 vCPU-hours."]}}